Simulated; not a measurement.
{"formula": "LiN3", "space_group": "C2/m", "property": "relaxed structure and ground state", "method": {"name": "optB88-vdW", "program": "VASP 6.6.1", "in_general": "The crystal is relaxed with density functional theory in VASP, a plane-wave PAW code, using optB88-vdW, a nonlocal van der Waals functional, with spin. DFT starts from a learned potential's guess (PET-MAD or PET-OMat) where that lies near the starting structure, and from the starting structure too where the guess goes far. A few collinear magnetic orders are tried wherever a moment survives, and the relaxation keeps the starting symmetry unless such an order lowers it. All this is at 0 K, for perfectly ordered crystals, without zero-point energy, spin–orbit coupling or a Hubbard U. VASP gives the energies, forces and stresses, and our own optimiser moves the atoms and the cell, with the stress corrected for the finite cutoff."}, "structure": {"cell": {"a": 5.542, "b": 3.286, "c": 4.878, "beta": 105.08}, "sites": [["Li", "2a", 0, 0, 0], ["N", "2d", 0, 0.5, 0.5], ["N", "4i", 0.3861, 0, 0.259]], "relaxed_in": "optB88-vdW", "starting_structure": "a calculated one from the Materials Project", "before_relaxation": {"space_group": "C2/m", "cell": {"a": 5.503, "b": 3.269, "c": 4.84, "beta": 104.78}, "sites": [["Li", "2a", 0, 0, 0], ["N", "2d", 0, 0.5, 0.5], ["N", "4i", 0.3846, 0, 0.2592]]}}, "values": {"volume_Å3_per_atom": 10.72, "density_g_per_cm3": 1.9, "formation_energy_eV_per_atom": -0.24, "band_gap_eV": 3.65, "least_direct_gap_eV": 4.1, "magnetic_order": "none"}, "notes_on_the_results": {"notes": ["Relaxed LiN₃: space group C2/m, 4 atoms in the primitive cell, 10.72 Å³ per atom, 1.90 g/cm³", "Neighbours: Li has 6 N (2 at 2.18 and 4 at 2.26 Å) [LiN₆ octahedron, angles 87 to 93°]. N1 has 2 N at 1.18 Å (180° apart). N2 has 1 N at 1.18 Å and 3 Li (1 at 2.18 and 2 at 2.26 Å). The shortest Li–Li distance is 3.22 Å.", "Formation energy: −0.240 eV per atom, from bcc Li (space group Im-3m) and N₂ molecules.", "Magnetism: no moments survive from a start with parallel spins.", "Band gap (optB88-vdW): 3.65 eV, indirect, from the zone-boundary point k = (0, 0, 0.5) to the zone-boundary point k = (1, 0, −0.5). The least direct gap is 4.10 eV, at the zone-boundary point k = (0.5, 0.5, −0.5). Here k is in the reciprocal axes of the conventional cell."]}, "run_times": {"this_calculation": ["VASP, optB88-vdW single point, 2 runs (4 atoms): 11 s (108 k-points, spin-polarised, light settings) and 25 s (486 k-points) on 16 vCPUs (AMD EPYC).", "The learned potential PET-OMat, finite-difference Hessian to precondition DFT's relaxation (4 atoms): 11 s on 4 vCPUs (Intel Xeon).", "VASP, optB88-vdW relaxation (4 atoms, 108 k-points, 5 steps): 47 s on 16 vCPUs (AMD EPYC).", "VASP, optB88-vdW single point with band energies (4 atoms, 196 k-points, bands at 478 k-points): 46 s on 16 vCPUs (AMD EPYC).", "Together these used 35 vCPU-minutes."]}}